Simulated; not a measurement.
{"formula": "Cs4KPu3Cl12", "space_group": "Im-3m", "property": "relaxed structure and formation energy", "method": {"name": "r²SCAN+rVV10", "program": "dft", "known_error": "On compounds of Pa to Cm in our tests, with or without rVV10, it missed over 50 measured formation enthalpies by 0.07 to 0.08 eV per atom and 147 volumes by 2.2% on average."}, "notes": ["A learned potential took the relaxation's first steps, and DFT finished it. No distortion of lower symmetry was looked for, except any that an order of spins or orbitals brings, so the crystal may be unstable against one.", "The values with spin–orbit coupling rest on a further run, with no atom moved and the spins started along c. All the others leave it out. With Pa to Cm we haven't tested the coupling's effect on the formation energy against measurement, and it can differ much between functionals and between programs.", "The hull is built from a list of measured and predicted phases of these elements, in the same method. Most of those were relaxed by a learned potential and then loosely by DFT, which in a few left the potential's cell as it was.", "In our tests the cohesive energies of Th to Cm missed by up to 1 eV per atom.", "The density takes Pu's mass number as 244.", "The states at the Fermi level are averaged over about 0.1 eV.", "A label such as Cl1 counts that element's sites, in the structure's order.", "The formation energy is relative to bcc Cs, bcc K, distorted δ-Pu (not its usual form, antiferromagnetic in r²SCAN+rVV10, unlike the real metal) and Cl₂ molecules.", "Our list of phases has no other structure of this formula, so none was compared.", "A partly filled 5f shell has several states in r²SCAN, and a calculation can end in one that is up to 0.1 eV per atom above the lowest, with another gap and another ranking of the magnetic orders. In our tests, r²SCAN's volumes for metals with moments on plutonium ran from 6% too small to 10% too large. In our tests, r²SCAN put plutonium's dihalides, Pu₂Cl₅ and Pu₂Br₅ 50 to 150 meV per atom below mixtures of the metal and the trihalide. That is doubtful, since a study of the phase diagram of Pu and PuCl₃ found no lower chloride (Los Alamos report LADC-5728).", "The moments on plutonium are the spins alone, without the orbital moment, which opposes the spin and is usually as large or larger. The real moments on plutonium, and their order, may be quite different, and in many such metals they vanish. With five 5f electrons plutonium's real moment is about 1 μB at most, and with six it is zero, so a larger spin here doesn't mean a larger real moment.", "Plutonium has no stable isotope, so this crystal is radioactive.", "DFT can miss strong correlation in the 5f bands of plutonium, so the real states at the Fermi level may be quite different.", "Without a U, r²SCAN+rVV10 can turn an insulating oxide or halide with moments into a metal.", "r²SCAN+rVV10 can give a metal moments that are too large, or that the real one lacks, and can choose the wrong order."], "caution": "Some of these results are doubtful; see the notes after them.", "values": {"formation_energy_eV_per_atom": -2.373, "energy_above_hull_meV_per_atom": 20, "cohesive_energy_eV_per_atom": 3.92, "band_gap_eV": 0.0, "states_at_fermi_level_per_eV_per_atom": 0.5, "unenhanced_sommerfeld_coefficient_mJ_per_K2_per_mol_of_atoms": 1.17, "density_g_per_cm3": 4.09, "volume_Å3_per_atom": 35.09, "magnetic_order": "ferromagnetic", "kind_of_order_is_decided_in_this_method": true, "net_moment_μB_per_formula_unit": 17.0, "formation_energy_with_spin_orbit_eV_per_atom": -2.335, "band_gap_with_spin_orbit_eV": 0.0, "states_at_fermi_level_with_spin_orbit_per_eV_per_atom": 0.42, "dimensions_of_bonding": 3, "is_polar": false, "nearest_neighbours_Å": {"Pu–Cl": 2.71, "K–Cl": 2.89, "Cs–Cl": 3.96}, "neighbours": {"Cs": "12 Cl at 3.96 Å [CsCl₁₂ cuboctahedron]", "K": "6 Cl at 2.89 Å [KCl₆ octahedron]", "Pu": "6 Cl (2 at 2.71 and 4 at 2.80 Å) [PuCl₆ octahedron]", "Cl1": "2 Pu at 2.80 Å (180° apart) and 4 Cs at 3.96 Å", "Cl2": "1 Pu at 2.71 Å, 1 K at 2.89 Å and 4 Cs at 3.96 Å"}, "lowest_mixture_of_other_formulas": [{"formula": "Pu2Cl5", "space_group": "C2/c", "share_of_atoms": 0.49, "formation_energy_eV_per_atom": -2.505, "structure_is_from": "OQMD"}, {"formula": "CsCl", "space_group": "Pm-3m", "share_of_atoms": 0.4, "formation_energy_eV_per_atom": -2.341, "structure_is_from": "the Materials Project"}, {"formula": "KCl", "space_group": "Fm-3m", "share_of_atoms": 0.1, "formation_energy_eV_per_atom": -2.288, "structure_is_from": "the Materials Project"}, {"formula": "Pu", "share_of_atoms": 0.01}], "energy_above_that_mixture_meV_per_atom": 20}, "structure": {"cell": {"a": 11.196}, "sites": [["Cs", "8c", 0.25, 0.25, 0.25], ["K", "2a", 0, 0, 0], ["Pu", "6b", 0, 0.5, 0.5], ["Cl", "12d", 0.25, 0, 0.5], ["Cl", "12e", 0.2581, 0, 0]], "relaxed_in": "r²SCAN+rVV10", "before_relaxation": {"source": "a calculated one from the Alexandria database", "space_group": "Im-3m", "cell": {"a": 11.361}, "sites": [["Cs", "8c", 0.25, 0.25, 0.25], ["K", "2a", 0, 0, 0], ["Pu", "6b", 0, 0.5, 0.5], ["Cl", "12d", 0.25, 0, 0.5], ["Cl", "12e", 0.2608, 0, 0]]}}, "notes_on_the_results": {"notes": ["Through its 6 Cl, Pu shares corners with 4 Pu (Pu–Cl–Pu 180°). That count leaves out Cs and K.", "A distortion to a lower symmetry strains the crystal by up to 1.5%, which is averaged out in the structure that is given."]}, "run_times": {"relaxation_and_ground_state": ["The learned potential PET-OMat, first guess at the structure, which DFT may not use (20 atoms): 7 s on 4 vCPUs (AMD EPYC).", "r²SCAN+rVV10 single point, 2 runs (20 atoms, 3×3×3 k-mesh, spin-polarised): 82 s (light settings) and 2.4 min on 4 vCPUs (Intel Xeon).", "r²SCAN+rVV10 single point, 13 runs (spin-polarised): from 31 s (20 atoms, 3×3×3 k-mesh, light settings) to 9.9 min (20 atoms, 5×5×5 k-mesh) on 16 vCPUs, summing to 24 min.", "r²SCAN+rVV10 single point (80 atoms, 4×4×4 k-mesh, spin-polarised): 67 min on 32 vCPUs (Intel Xeon).", "r²SCAN+rVV10 relaxation, 9 runs (spin-polarised): from 76 s (40 atoms, 32 k-points, 2 steps) to 13 min (20 atoms, 4×4×4 k-mesh, 6 steps) on 16 vCPUs, summing to 46 min.", "r²SCAN+rVV10 relaxation, 3 runs (spin-polarised): from 7.1 min (20 atoms, 5×5×5 k-mesh, 4 steps) to 2.5 h (80 atoms, 4×4×4 k-mesh, 4 steps) on 32 vCPUs (Intel Xeon), summing to 3.9 h.", "r²SCAN+rVV10 single point with band energies, 3 runs (20 atoms, 5×5×5 k-mesh, spin-polarised): from 50 s (bands at 12 k-points) to 2.9 min (bands at 62 k-points) on 16 vCPUs, summing to 5.6 min.", "r²SCAN+rVV10 single point with density of states (20 atoms, 3×3×3 k-mesh, 6×6×6 k-mesh for the density of states, spin-polarised): 74 s on 16 vCPUs (Intel Xeon).", "r²SCAN+rVV10+SOC single point with density of states (20 atoms, 3×3×3 k-mesh, 6×6×6 k-mesh for the density of states): 22 min on 16 vCPUs (Intel Xeon).", "Together these used 188 vCPU-hours."]}}